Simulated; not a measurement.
{"material": "amorphous SiO₂/largely crystalline HfO₂ with an oxide layer of 75% La and 25% Ba", "family": "dipole layers between amorphous silica and largely crystalline hafnia", "design": {"dopant": "La", "codopant": "Ba", "share": 25}, "added_cations_1e14_per_cm2": {"Ba": 1.81, "La": 5.44}, "method": "Learned potentials made this structure. NEP89 quenched the two films, and PET-MAD relaxed them, and then, with every mass set to 25 u, melted the middle of the stack at 5000 K, held it at 3200 K for 4.5 ps, cooled it to 1400 K in 9 ps and then to 100 K, and relaxed it. r²SCAN at 500 eV (PAW, Γ point, dipole correction) then relaxed it for up to 12 steps, towards 0.12 eV/Å. Atoms tagged 0 stayed where the potentials put them, and those tagged 2 moved as one body. The undoped stacks' and crystalline oxides' values were calculated beforehand in the DFT code, with the same PAW files. A threshold shift is the vacuum step of a blank, which is the same stack with a layer of HfO₂, less this stack's.", "check_against_measurements": "This method missed its check: for six elements, differences between mean shifts were 0.32 V off, where 0.25 was allowed and predicting no change gives 0.44. That supports a large change's direction, and not its size. The other quantities are unchecked. No measured shift was compared for Ba.", "limits": "There is no silicon channel, gate metal or fixed charge, and the layer was put at the interface by hand. The potentials have no explicit long-range electrostatics. PET-MAD's energies favour large dipoles more than r²SCAN's do, so it probably exaggerates differences between layers. The slab's free faces can set its gap. The melt's height is fixed by an assumed volume for each oxide, which the added thickness mostly repeats.", "note": "This is one small glass. Its step scatters from glass to glass by 0.6 to 1.2 V, depending on the layer, so only the mean of many is a prediction. A state's shares are as the DFT code divides it among the atoms, and another division would give other shares.", "zero_of_the_shifts": "The blank only adds HfO₂ to HfO₂, which should shift nothing, yet its vacuum step lies 0.26 ± 0.05 V from that of the stack with no layer, for an unknown cause. So the zero of these shifts is unsure by about that much, and those from the blank were mostly more negative than the measured ones.", "threshold_shift_of_all_cells_V": {"mean": -0.888, "standard_error": 0.074, "cells": 128, "mean_from_the_stack_with_no_layer": -0.624}, "r2SCAN": {"vacuum_step_hafnia_less_silica_eV": -0.171, "slab_gap_eV": 4.054, "highest_filled_state_shares": {"Si": 0.0, "O": 0.95, "Hf": 0.04, "La": 0.0, "Ba": 0.0}, "lowest_empty_state_shares": {"Si": 0.19, "O": 0.62, "Hf": 0.04, "La": 0.12, "Ba": 0.04}, "threshold_shift_V": -1.429, "largest_force_left_eV_per_angstrom": 0.106, "dopants": {"Ba": {"effective_coordination_number": 5.46, "oxygen_bond_angstrom": 2.737, "share_of_its_oxygens_on_Si": 0.54, "share_of_its_oxygens_on_Hf": 0.62}, "La": {"effective_coordination_number": 5.34, "oxygen_bond_angstrom": 2.421, "share_of_its_oxygens_on_Si": 0.41, "share_of_its_oxygens_on_Hf": 0.72}}, "Si_O_Si_bridges": 40, "oxygens_on_one_Si": 16, "O_O_bonds": 0}, "structure_from_the_learned_potentials": {"cell_angstrom": [10.5, 10.5, 29.0], "elements": "Si Si Si Si O Si O O O O O O O O Si O Si O O O O Si Si O Si O Si Si O Si O Si O O Si O O Si Si O Si O O O Si O Si O O O O O O O O Si O O O Si O O O O O O Si O O O Si O O O O Hf Hf Hf O O Hf O Hf O Hf O O Hf O O Hf Hf O O Hf Hf O O Hf Hf O O O O Hf O O Hf O Hf O O Hf O O O O O O O Hf O O O O Hf Hf O O O O O Hf Hf O O O O O O O O Hf Hf La O O Ba O O La O Ba La La La O O La O O O O", "tags": "1011010101001010100110011001000000101001000111001101111100101101010111101222222221111221111221211111112211122121212122121112112122111222121222221111111111111111111", "positions_angstrom": [[4.408, 1.01, 18.893], [0.029, 0.477, 6.053], [2.58, 0.951, 12.505], [1.344, 1.041, 9.667], [0.359, 4.674, 5.414], [10.076, 3.518, 10.573], [9.82, 3.483, 7.436], [7.329, 0.796, 11.491], [0.684, 6.24, 7.624], [8.264, 10.407, 9.273], [0.181, 1.954, 5.402], [3.672, 9.9, 7.705], [10.288, 7.443, 9.919], [10.15, 7.222, 5.425], [5.231, 3.468, 9.218], [7.643, 7.976, 5.503], [10.337, 6.088, 9.017], [6.54, 6.491, 7.301], [8.519, 3.264, 5.133], [9.265, 10.172, 15.37], [1.412, 8.075, 11.911], [5.299, 6.483, 8.313], [2.772, 0.63, 7.104], [3.844, 1.929, 12.806], [6.951, 0.748, 9.925], [7.267, 3.893, 7.355], [9.726, 9.904, 8.574], [4.491, 3.288, 12.105], [4.418, 3.445, 7.804], [9.18, 8.419, 5.93], [9.658, 9.838, 5.254], [4.358, 3.107, 6.234], [4.987, 6.878, 5.222], [2.139, 1.494, 8.332], [8.761, 3.666, 15.26], [1.559, 10.446, 6.262], [4.03, 7.573, 12.346], [0.732, 6.16, 5.994], [6.57, 6.749, 5.713], [5.18, 7.917, 9.007], [3.713, 6.039, 5.885], [9.44, 8.628, 7.549], [3.912, 6.239, 7.489], [6.365, 2.229, 9.306], [4.409, 9.355, 9.117], [6.065, 3.443, 12.362], [8.556, 4.02, 8.31], [9.779, 0.637, 7.498], [3.172, 9.928, 12.812], [9.599, 6.704, 12.35], [2.232, 6.563, 5.492], [0.251, 2.115, 10.154], [5.625, 5.142, 9.32], [10.312, 4.001, 15.541], [8.594, 3.424, 9.81], [10.305, 7.92, 11.53], [7.074, 5.351, 5.062], [8.817, 5.601, 8.633], [9.66, 3.469, 12.111], [9.993, 3.36, 5.825], [0.356, 4.831, 9.981], [2.335, 0.948, 10.91], [3.708, 4.437, 5.537], [0.561, 10.097, 9.468], [3.584, 1.677, 6.145], [3.706, 4.563, 12.699], [7.146, 3.866, 5.731], [4.241, 3.202, 10.473], [3.295, 9.073, 10.269], [5.589, 10.324, 9.673], [2.94, 8.606, 11.805], [5.812, 2.971, 5.5], [9.814, 2.929, 19.381], [0.794, 6.609, 23.885], [7.797, 6.609, 23.878], [4.296, 10.49, 22.407], [6.046, 2.655, 23.508], [7.796, 10.492, 22.409], [6.046, 4.125, 22.115], [9.548, 6.654, 21.922], [9.545, 2.654, 23.514], [8.626, 7.369, 15.624], [9.562, 8.692, 16.737], [8.573, 2.111, 14.841], [1.507, 9.737, 18.693], [6.047, 6.653, 21.922], [9.547, 4.126, 22.124], [4.11, 3.883, 17.332], [6.384, 0.116, 14.937], [3.852, 2.306, 16.179], [4.178, 6.09, 13.843], [7.797, 5.24, 22.405], [7.792, 3.802, 23.935], [0.812, 5.554, 20.212], [0.796, 5.242, 22.41], [8.141, 3.928, 18.515], [4.233, 5.454, 20.292], [2.442, 8.331, 19.644], [7.762, 0.661, 16.226], [2.752, 7.459, 16.301], [10.34, 0.189, 17.792], [2.539, 9.433, 16.898], [2.543, 1.406, 21.925], [2.545, 9.378, 22.124], [9.333, 0.985, 19.43], [0.675, 0.353, 20.238], [4.639, 2.605, 18.94], [0.794, 10.492, 22.41], [6.048, 1.402, 21.925], [6.071, 6.251, 19.753], [2.542, 6.657, 21.927], [6.141, 4.914, 18.219], [4.296, 5.241, 22.406], [4.795, 0.007, 20.123], [4.298, 6.607, 23.88], [5.362, 0.258, 17.746], [9.545, 9.377, 22.119], [4.297, 3.8, 23.933], [7.707, 9.491, 17.492], [6.047, 9.375, 22.118], [6.431, 9.414, 19.132], [7.806, 10.487, 20.24], [7.842, 5.145, 20.266], [0.795, 1.36, 23.885], [2.25, 3.657, 17.971], [9.429, 6.709, 19.714], [2.546, 2.654, 23.51], [9.158, 5.578, 18.112], [7.794, 9.051, 23.935], [0.793, 9.052, 23.936], [10.322, 8.208, 18.711], [3.06, 6.164, 17.771], [2.566, 6.438, 19.708], [2.545, 7.905, 23.512], [4.297, 9.049, 23.934], [0.796, 3.802, 23.938], [7.648, 7.704, 19.724], [7.796, 1.36, 23.884], [2.327, 6.368, 14.635], [4.295, 1.358, 23.879], [2.546, 4.127, 22.121], [9.545, 1.406, 21.928], [6.046, 7.903, 23.508], [9.545, 7.904, 23.508], [7.575, 5.021, 12.111], [4.646, 5.079, 15.656], [1.27, 1.209, 13.39], [1.189, 2.0, 16.09], [8.281, 4.836, 14.249], [5.292, 7.794, 18.813], [10.476, 6.164, 14.514], [9.545, 9.294, 11.896], [6.41, 8.967, 12.818], [6.725, 6.137, 15.962], [4.242, 0.061, 15.615], [9.381, 0.968, 12.769], [7.757, 3.944, 16.502], [6.201, 6.407, 13.554], [1.754, 2.783, 19.922], [7.998, 1.805, 17.983], [4.433, 7.976, 15.312], [0.714, 7.746, 16.113], [2.773, 0.878, 18.689]]}, "structure_after_r2SCAN": {"cell_angstrom": [10.5, 10.5, 29.0], "elements": "Si Si Si Si O Si O O O O O O O O Si O Si O O O O Si Si O Si O Si Si O Si O Si O O Si O O Si Si O Si O O O Si O Si O O O O O O O O Si O O O Si O O O O O O Si O O O Si O O O O Hf Hf Hf O O Hf O Hf O Hf O O Hf O O Hf Hf O O Hf Hf O O Hf Hf O O O O Hf O O Hf O Hf O O Hf O O O O O O O Hf O O O O Hf Hf O O O O O Hf Hf O O O O O O O O Hf Hf La O O Ba O O La O Ba La La La O O La O O O O", "tags": "1011010101001010100110011001000000101001000111001101111100101101010111101222222221111221111221211111112211122121212122121112112122111222121222221111111111111111111", "positions_angstrom": [[4.82, 1.288, 18.579], [0.029, 0.477, 6.053], [2.654, 0.905, 12.442], [1.351, 1.027, 9.656], [0.359, 4.674, 5.414], [10.109, 3.499, 10.555], [9.82, 3.483, 7.436], [7.342, 0.834, 11.447], [0.684, 6.24, 7.624], [8.246, 10.387, 9.232], [0.181, 1.954, 5.402], [3.672, 9.9, 7.705], [10.33, 7.477, 9.825], [10.15, 7.222, 5.425], [5.246, 3.458, 9.204], [7.643, 7.976, 5.503], [10.345, 6.08, 9.005], [6.54, 6.491, 7.301], [8.519, 3.264, 5.133], [9.431, 10.491, 15.085], [1.407, 8.06, 11.872], [5.299, 6.483, 8.313], [2.772, 0.63, 7.104], [3.974, 1.825, 12.761], [6.961, 0.756, 9.898], [7.267, 3.893, 7.355], [9.726, 9.904, 8.574], [4.536, 3.249, 12.075], [4.418, 3.445, 7.804], [9.18, 8.419, 5.93], [9.658, 9.838, 5.254], [4.358, 3.107, 6.234], [4.987, 6.878, 5.222], [2.139, 1.494, 8.332], [8.91, 3.897, 15.029], [1.559, 10.446, 6.262], [4.024, 7.475, 12.106], [0.732, 6.16, 5.994], [6.57, 6.749, 5.713], [5.198, 7.924, 8.996], [3.713, 6.039, 5.885], [9.44, 8.628, 7.549], [3.912, 6.239, 7.489], [6.385, 2.224, 9.247], [4.412, 9.357, 9.098], [6.084, 3.525, 12.328], [8.556, 4.02, 8.31], [9.779, 0.637, 7.498], [3.228, 9.868, 12.698], [9.616, 6.742, 12.195], [2.232, 6.563, 5.492], [0.247, 2.088, 10.121], [5.628, 5.138, 9.308], [10.482, 4.169, 15.261], [8.615, 3.418, 9.801], [10.313, 7.97, 11.418], [7.074, 5.351, 5.062], [8.817, 5.601, 8.633], [9.727, 3.466, 12.09], [9.993, 3.36, 5.825], [0.369, 4.822, 9.95], [2.379, 0.96, 10.862], [3.708, 4.437, 5.537], [0.587, 10.085, 9.428], [3.584, 1.677, 6.145], [3.643, 4.449, 12.664], [7.146, 3.866, 5.731], [4.268, 3.15, 10.45], [3.238, 9.068, 10.173], [5.581, 10.323, 9.686], [2.939, 8.556, 11.7], [5.812, 2.971, 5.5], [10.211, 3.157, 19.045], [1.176, 6.871, 23.564], [8.179, 6.87, 23.557], [4.678, 10.752, 22.086], [6.428, 2.916, 23.187], [8.178, 10.753, 22.088], [6.428, 4.387, 21.794], [9.93, 6.915, 21.601], [9.927, 2.916, 23.194], [8.941, 7.601, 15.445], [9.918, 9.015, 16.411], [8.572, 2.368, 14.638], [1.911, 10.0, 18.39], [6.429, 6.914, 21.601], [9.929, 4.387, 21.803], [4.5, 4.176, 17.133], [6.593, 0.258, 14.662], [4.189, 2.601, 15.98], [4.339, 6.042, 13.609], [8.179, 5.501, 22.084], [8.174, 4.064, 23.614], [1.178, 5.814, 19.906], [1.178, 5.503, 22.09], [8.502, 4.182, 18.248], [4.601, 5.732, 19.968], [2.796, 8.58, 19.343], [7.874, 0.892, 16.03], [3.056, 7.739, 15.956], [10.736, 0.422, 17.47], [2.917, 9.698, 16.608], [2.925, 1.667, 21.604], [2.927, 9.64, 21.803], [9.715, 1.221, 19.1], [1.061, 0.614, 19.916], [5.074, 2.872, 18.68], [1.176, 10.754, 22.09], [6.43, 1.664, 21.604], [6.443, 6.533, 19.456], [2.924, 6.918, 21.606], [6.452, 5.217, 17.936], [4.678, 5.502, 22.085], [5.182, 0.251, 19.785], [4.68, 6.868, 23.56], [5.801, 0.58, 17.411], [9.927, 9.638, 21.798], [4.679, 4.061, 23.612], [8.072, 9.741, 17.252], [6.429, 9.636, 21.797], [6.822, 9.651, 18.869], [8.202, 10.74, 19.94], [8.207, 5.4, 19.954], [1.177, 1.621, 23.565], [2.643, 4.003, 17.783], [9.828, 6.959, 19.39], [2.928, 2.915, 23.19], [9.584, 5.782, 17.83], [8.177, 9.312, 23.614], [1.175, 9.313, 23.615], [10.716, 8.432, 18.338], [3.409, 6.476, 17.436], [2.927, 6.686, 19.377], [2.927, 8.166, 23.191], [4.679, 9.31, 23.614], [1.178, 4.064, 23.617], [8.039, 7.963, 19.438], [8.178, 1.621, 23.563], [2.567, 6.43, 14.474], [4.677, 1.619, 23.559], [2.928, 4.388, 21.801], [9.927, 1.667, 21.607], [6.428, 8.164, 23.187], [9.927, 8.165, 23.187], [7.659, 5.089, 11.945], [4.977, 5.24, 15.398], [1.393, 1.214, 13.358], [1.495, 2.339, 15.906], [8.434, 5.096, 14.059], [5.694, 8.047, 18.457], [10.694, 6.37, 14.3], [9.58, 9.35, 11.754], [6.307, 9.06, 12.629], [6.947, 6.458, 15.708], [4.474, 0.434, 15.315], [9.422, 0.977, 12.803], [7.982, 4.242, 16.305], [6.316, 6.518, 13.223], [2.089, 3.038, 19.666], [8.351, 2.063, 17.709], [4.725, 8.13, 14.955], [1.045, 8.184, 15.61], [3.184, 1.152, 18.365]]}, "run_times": ["melt and quench of 2 cells with the learned potential PET-MAD, 64 runs (163 atoms): 2,052 to 6,384 s each on 4 vCPUs (AMD EPYC, Intel Xeon).", "r²SCAN relaxation, 128 runs (163 atoms): 150 to 1,364 s each on 16 vCPUs (AMD EPYC, Intel Xeon).", "HSE06 single point, 4 runs (163 atoms): 572 to 714 s each on 16 vCPUs (AMD EPYC)."]}